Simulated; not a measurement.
{"formula": "Cs2P2S6", "space_group": "Immm", "property": "dielectric response", "method": {"name": "r²SCAN perturbation theory for the field, and r²SCAN+rVV10 finite displacements for the vibrations, at 0 K", "program": "dft", "known_error": "In our tests against measurements, in r²SCAN, electronic permittivities of main-group and closed-shell compounds were typically 4% too high (65 crystals), and static ones under 20 were 4% off (85, mostly measured at room temperature)."}, "notes": ["The indices and the reflectance, at normal incidence, hold well below the gap and above the vibrations, and the polarisability is by Clausius and Mossotti's relation. A single permittivity is a mean over directions, and the single index and the reflectance follow from the mean electronic permittivity. The principal indices are listed lowest first, and the birefringence is their spread.", "Tensors have x along a and y in the plane of a and b, and a Born tensor is that of the atom at its site's listed position, with a row for each direction of the field. An element's sites are numbered in the structure's order.", "The listed frequencies are harmonic, at Γ and transverse, with each degenerate set given once. Stability away from Γ wasn't calculated.", "The remaining notes are on the crystal's structure and ground state.", "The gap in r²SCAN+rVV10 is typically 20 to 30% too narrow, by our tests."], "structure": {"cell": {"a": 7.136, "b": 8.711, "c": 9.458}, "sites": [["Cs", "4g", 0, 0.2655, 0], ["P", "4i", 0, 0, 0.3429], ["S", "4h", 0, 0.1791, 0.5], ["S", "8m", 0.2377, 0, 0.2361]], "relaxed_in": "r²SCAN+rVV10", "starting_structure": "a calculated one from the Materials Project"}, "values": {"static_permittivity": 5.35, "electronic_permittivity": 3.64, "ionic_permittivity": 1.71, "refractive_index": 1.91, "principal_refractive_indices": [1.775, 1.953, 1.987], "birefringence": 0.212, "reflectance_below_the_gap": 0.097, "electronic_polarisability_Å3_per_formula_unit": 32.8, "static_permittivity_tensor": [[5.25, 0, 0], [0, 4.62, 0], [0, 0, 6.17]], "electronic_permittivity_tensor": [[3.82, 0, 0], [0, 3.15, 0], [0, 0, 3.95]], "born_charges_e": [{"site": "Cs", "mean": 1.28, "tensor": [[1.31, 0, 0], [0, 1.23, 0], [0, 0, 1.29]]}, {"site": "P", "mean": 2.37, "tensor": [[2.8, 0, 0], [0, 0.73, 0], [0, 0, 3.59]]}, {"site": "S1", "mean": -1.08, "tensor": [[-0.5, 0, 0], [0, -0.74, 0], [0, 0, -2.01]]}, {"site": "S2", "mean": -1.28, "tensor": [[-1.81, 0, 0.47], [0, -0.61, 0], [0.73, 0, -1.43]]}], "infrared_active_frequencies_cm-1": [73, 81, 92, 97, 191, 235, 257, 384, 519, 535, 658], "permittivity_that_each_adds": [0.46, 0.39, 0.24, 0.11, 0.02, 0.04, 0.01, 0.11, 0.02, 0.21, 0.12], "other_optical_frequencies_cm-1": [33, 56, 64, 83, 87, 100, 123, 170, 184, 199, 251, 307, 324, 406, 600, 663], "highest_polar_longitudinal_frequency_cm-1": 688}, "ground_state": {"method": "r²SCAN+rVV10", "program": "dft", "energy_above_hull_meV_per_atom": 0, "magnetic_order": "none"}, "notes_on_the_results": {"notes": ["Of the 1.71 that the ions add to the mean permittivity, 0.46 comes from the vibration at 73 cm⁻¹ (kinetic energy 49% Cs, 37% S and 14% P), 0.39 from that at 81 cm⁻¹ (49% Cs, 37% S and 14% P) and 0.24 from that at 92 cm⁻¹ (46% Cs, 38% S and 15% P). The polar vibrations' mean frequency, weighted by what each adds and taken over inverse squares, is 95 cm⁻¹.", "The lowest optical vibration's kinetic energy is 67% Cs and 28% S, and the highest one's 64% P and 36% S.", "The structure's symmetry forbids piezoelectricity."]}, "run_times": {"this_property": ["r²SCAN+rVV10 finite-difference Γ-point phonons with their ground state (10 atoms, 45 k-points): 26 s on 16 vCPUs (AMD EPYC).", "r²SCAN DFPT permittivity and Born charges with their ground state (10 atoms, 45 k-points, further k-points of its own for the field's response): 18 s on 16 vCPUs (AMD EPYC).", "Together these used 12 vCPU-minutes."]}}